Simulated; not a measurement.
{"material": "amorphous SiO₂/largely crystalline HfO₂ with an oxide layer of 75% Po and 25% Ga", "family": "dipole layers between amorphous silica and largely crystalline hafnia", "design": {"dopant": "Po", "codopant": "Ga", "share": 25}, "added_cations_1e14_per_cm2": {"Ga": 1.81, "Po": 5.44}, "method": "Learned potentials made this structure. NEP89 quenched the two films, and PET-MAD relaxed them, and then, with every mass set to 25 u, melted the middle of the stack at 5000 K, held it at 3200 K for 4.5 ps, cooled it to 1400 K in 9 ps and then to 100 K, and relaxed it. r²SCAN at 500 eV (PAW, Γ point, dipole correction) then relaxed it for up to 12 steps, towards 0.12 eV/Å. Atoms tagged 0 stayed where the potentials put them, and those tagged 2 moved as one body. The undoped stacks' and crystalline oxides' values were calculated beforehand in the DFT code, with the same PAW files. A threshold shift is the vacuum step of a blank, which is the same stack with a layer of HfO₂, less this stack's.", "check_against_measurements": "This method missed its check: for six elements, differences between mean shifts were 0.32 V off, where 0.25 was allowed and predicting no change gives 0.44. That supports a large change's direction, and not its size. The other quantities are unchecked. No measured shift was compared for Ga. No measured shift was compared for Po.", "limits": "There is no silicon channel, gate metal or fixed charge, and the layer was put at the interface by hand. The potentials have no explicit long-range electrostatics. PET-MAD's energies favour large dipoles more than r²SCAN's do, so it probably exaggerates differences between layers. The slab's free faces can set its gap. The melt's height is fixed by an assumed volume for each oxide, which the added thickness mostly repeats.", "note": "This is one small glass. Its step scatters from glass to glass by 0.6 to 1.2 V, depending on the layer, so only the mean of many is a prediction. A state's shares are as the DFT code divides it among the atoms, and another division would give other shares.", "zero_of_the_shifts": "The blank only adds HfO₂ to HfO₂, which should shift nothing, yet its vacuum step lies 0.26 ± 0.05 V from that of the stack with no layer, for an unknown cause. So the zero of these shifts is unsure by about that much, and those from the blank were mostly more negative than the measured ones.", "threshold_shift_of_all_cells_V": {"mean": -0.705, "standard_error": 0.066, "cells": 123, "mean_from_the_stack_with_no_layer": -0.446}, "r2SCAN": {"vacuum_step_hafnia_less_silica_eV": -1.981, "slab_gap_eV": 0.746, "highest_filled_state_shares": {"O": 0.93, "Si": 0.07, "Hf": 0.0, "Ga": 0.0, "Po": 0.0}, "lowest_empty_state_shares": {"O": 0.46, "Si": 0.02, "Hf": 0.01, "Ga": 0.0, "Po": 0.51}, "threshold_shift_V": 0.431, "largest_force_left_eV_per_angstrom": 0.15, "dopants": {"Ga": {"effective_coordination_number": 3.89, "oxygen_bond_angstrom": 1.881, "share_of_its_oxygens_on_Si": 0.29, "share_of_its_oxygens_on_Hf": 0.57}, "Po": {"effective_coordination_number": 3.59, "oxygen_bond_angstrom": 2.089, "share_of_its_oxygens_on_Si": 0.47, "share_of_its_oxygens_on_Hf": 0.32}}, "Si_O_Si_bridges": 42, "oxygens_on_one_Si": 12, "O_O_bonds": 0}, "structure_from_the_learned_potentials": {"cell_angstrom": [10.5, 10.5, 29.0], "elements": "O O Si O O O O O O O Si O O O Si Si O O Si Si O O Si Si O O Si O Si Si O Si Si Si Si Si O Si Si O Si O Si O O O O O Si O O O O O O Si O O O O O O O Si O O Si O O O O O Hf O O Hf O O O O O Hf Hf Hf O Hf O O O O Hf O O O Hf O O Hf Hf O O O O O O O Hf O O O Hf Hf Hf O O O O O O O O Hf O O O Hf Hf Hf O Hf O Hf O O Hf O O O O Hf Hf Hf O O O O O O Ga Po O O O Ga O Po O O O O Po Po O O O Po Po", "tags": "01011101001011010000100101111100011100000000010100001111011111011111100021121221221111222221221111221121121221112112212122112112122221121122122111111111111111111111111", "positions_angstrom": [[8.918, 8.432, 8.213], [7.081, 7.854, 18.329], [9.775, 1.052, 6.98], [8.514, 7.629, 10.7], [0.437, 8.604, 9.844], [5.698, 10.369, 11.003], [4.837, 8.443, 7.811], [6.911, 10.139, 13.515], [6.283, 1.078, 8.427], [0.777, 1.049, 6.392], [8.307, 6.546, 11.869], [5.702, 6.305, 5.383], [0.206, 0.939, 11.135], [4.613, 5.476, 14.023], [7.134, 6.383, 6.255], [0.523, 10.442, 12.36], [3.78, 4.45, 5.128], [2.109, 9.531, 5.267], [1.842, 8.138, 6.109], [5.511, 2.351, 7.781], [8.777, 5.08, 11.306], [2.535, 3.349, 7.082], [4.111, 5.93, 5.779], [9.575, 4.699, 9.931], [6.579, 3.515, 7.559], [2.326, 7.024, 10.625], [0.275, 1.8, 9.776], [7.056, 5.231, 14.595], [1.917, 8.608, 10.503], [9.619, 7.723, 9.503], [4.159, 5.885, 7.402], [8.142, 3.76, 7.281], [2.794, 3.078, 8.651], [7.236, 6.316, 15.802], [3.304, 5.768, 10.24], [6.675, 2.557, 12.239], [8.94, 2.442, 6.68], [2.239, 0.499, 5.965], [9.228, 8.556, 6.623], [8.087, 7.658, 5.853], [5.133, 6.892, 8.246], [8.111, 5.044, 6.256], [3.501, 2.99, 5.817], [4.367, 2.756, 8.85], [4.866, 2.257, 6.307], [7.696, 7.812, 15.255], [2.849, 6.98, 5.46], [6.746, 6.548, 12.38], [3.508, 9.333, 8.141], [3.264, 0.193, 7.247], [6.653, 6.576, 7.797], [2.259, 8.384, 7.678], [10.146, 6.135, 9.359], [3.729, 5.069, 11.644], [10.488, 3.371, 10.226], [5.559, 10.497, 12.616], [0.204, 7.961, 6.165], [2.608, 4.574, 9.382], [9.722, 9.537, 12.794], [1.715, 9.409, 11.911], [4.693, 6.477, 9.735], [4.825, 0.007, 16.209], [8.663, 4.085, 8.792], [6.794, 0.67, 9.977], [3.111, 9.436, 9.718], [9.306, 6.824, 13.138], [6.095, 5.36, 13.292], [1.825, 1.95, 9.256], [6.93, 2.163, 10.714], [9.102, 10.183, 6.37], [2.8, 1.732, 5.035], [9.939, 0.973, 8.599], [0.0, 8.069, 23.539], [1.711, 10.479, 20.271], [3.413, 0.18, 18.402], [7.0, 2.821, 23.541], [3.58, 7.85, 18.101], [1.753, 4.114, 23.913], [3.5, 1.346, 22.152], [5.256, 10.496, 20.212], [10.498, 9.321, 21.955], [3.5, 2.82, 23.539], [3.53, 9.202, 19.816], [0.064, 3.837, 19.867], [6.995, 5.376, 18.662], [5.361, 6.597, 18.676], [8.75, 1.676, 23.965], [3.5, 6.597, 22.154], [7.001, 6.596, 22.153], [8.748, 9.364, 23.913], [8.75, 5.484, 22.44], [8.882, 5.229, 20.304], [0.001, 6.598, 22.15], [1.749, 1.674, 23.964], [8.745, 6.565, 18.714], [2.289, 9.323, 15.416], [8.794, 2.645, 20.27], [8.811, 1.301, 18.755], [3.5, 8.07, 23.54], [5.25, 1.674, 23.965], [3.616, 5.307, 18.414], [2.447, 7.022, 13.878], [10.499, 1.347, 22.153], [8.098, 10.313, 10.014], [10.443, 2.517, 18.232], [5.251, 6.924, 23.965], [1.636, 1.249, 18.466], [6.999, 9.32, 21.957], [10.499, 4.071, 21.959], [1.57, 1.185, 16.375], [6.978, 9.228, 19.822], [7.066, 3.82, 19.833], [7.001, 8.069, 23.54], [10.39, 5.036, 18.184], [7.857, 3.005, 17.967], [5.246, 4.115, 23.914], [8.746, 4.116, 23.915], [5.353, 2.72, 19.461], [7.0, 1.347, 22.153], [5.208, 5.172, 20.355], [8.752, 6.924, 23.965], [5.25, 0.234, 22.44], [8.526, 5.718, 16.633], [0.992, 0.822, 13.671], [3.5, 4.07, 21.955], [3.573, 3.845, 19.815], [5.147, 1.152, 18.011], [1.749, 0.234, 22.438], [1.71, 5.233, 20.192], [5.25, 5.484, 22.441], [5.249, 9.364, 23.913], [8.748, 0.235, 22.44], [7.0, 4.069, 21.957], [9.398, 2.658, 15.602], [0.036, 9.062, 19.839], [1.748, 9.365, 23.911], [1.835, 2.686, 19.961], [7.971, 2.249, 13.218], [3.5, 9.319, 21.956], [0.0, 2.82, 23.541], [1.776, 6.559, 18.502], [1.749, 5.484, 22.441], [1.749, 6.924, 23.965], [8.774, 8.009, 20.154], [5.483, 2.497, 16.392], [5.78, 6.382, 16.562], [8.694, 10.483, 20.317], [2.887, 3.494, 14.848], [0.14, 1.318, 15.263], [4.16, 4.022, 16.388], [9.187, 0.014, 15.285], [2.094, 6.446, 16.446], [3.314, 2.746, 17.863], [9.23, 3.899, 16.999], [5.459, 1.642, 12.906], [3.477, 7.681, 15.649], [6.184, 4.055, 12.384], [10.427, 0.002, 18.391], [1.836, 7.974, 19.975], [0.002, 7.626, 18.292], [3.323, 0.538, 14.909], [2.614, 5.086, 13.349], [4.267, 9.848, 13.344], [7.015, 0.309, 18.28], [5.236, 7.996, 20.105], [9.572, 8.354, 14.476], [7.472, 1.144, 14.876]]}, "structure_after_r2SCAN": {"cell_angstrom": [10.5, 10.5, 29.0], "elements": "O O Si O O O O O O O Si O O O Si Si O O Si Si O O Si Si O O Si O Si Si O Si Si Si Si Si O Si Si O Si O Si O O O O O Si O O O O O O Si O O O O O O O Si O O Si O O O O O Hf O O Hf O O O O O Hf Hf Hf O Hf O O O O Hf O O O Hf O O Hf Hf O O O O O O O Hf O O O Hf Hf Hf O O O O O O O O Hf O O O Hf Hf Hf O Hf O Hf O O Hf O O O O Hf Hf Hf O O O O O O Ga Po O O O Ga O Po O O O O Po Po O O O Po Po", "tags": "01011101001011010000100101111100011100000000010100001111011111011111100021121221221111222221221111221121121221112112212122112112122221121122122111111111111111111111111", "positions_angstrom": [[8.918, 8.432, 8.213], [7.622, 8.047, 18.081], [9.775, 1.052, 6.98], [8.662, 7.671, 10.719], [0.509, 8.604, 9.789], [5.649, 10.354, 10.902], [4.837, 8.443, 7.811], [6.985, 10.012, 13.354], [6.283, 1.078, 8.427], [0.777, 1.049, 6.392], [8.518, 6.571, 11.86], [5.702, 6.305, 5.383], [0.284, 0.982, 11.112], [4.802, 5.759, 13.901], [7.134, 6.383, 6.255], [0.633, 10.489, 12.299], [3.78, 4.45, 5.128], [2.109, 9.531, 5.267], [1.842, 8.138, 6.109], [5.511, 2.351, 7.781], [8.918, 5.096, 11.297], [2.535, 3.349, 7.082], [4.111, 5.93, 5.779], [9.631, 4.709, 9.876], [6.579, 3.515, 7.559], [2.346, 6.987, 10.659], [0.29, 1.806, 9.728], [7.282, 5.332, 14.528], [1.962, 8.571, 10.486], [9.679, 7.742, 9.463], [4.159, 5.885, 7.402], [8.142, 3.76, 7.281], [2.794, 3.078, 8.651], [7.595, 6.514, 15.618], [3.305, 5.731, 10.24], [6.647, 2.504, 12.295], [8.94, 2.442, 6.68], [2.239, 0.499, 5.965], [9.228, 8.556, 6.623], [8.087, 7.658, 5.853], [5.133, 6.892, 8.246], [8.111, 5.044, 6.256], [3.501, 2.99, 5.817], [4.367, 2.756, 8.85], [4.866, 2.257, 6.307], [7.98, 8.024, 15.034], [2.849, 6.98, 5.46], [6.942, 6.554, 12.318], [3.508, 9.333, 8.141], [3.264, 0.193, 7.247], [6.653, 6.576, 7.797], [2.259, 8.384, 7.678], [10.176, 6.148, 9.287], [3.66, 4.926, 11.628], [10.538, 3.384, 10.162], [5.603, 10.384, 12.495], [0.204, 7.961, 6.165], [2.59, 4.573, 9.362], [9.802, 9.643, 12.799], [1.751, 9.376, 11.892], [4.698, 6.438, 9.741], [5.215, 0.356, 15.891], [8.663, 4.085, 8.792], [6.855, 0.658, 9.964], [3.145, 9.408, 9.722], [9.556, 6.861, 13.108], [6.283, 5.416, 13.248], [1.85, 1.927, 9.236], [6.86, 2.162, 10.764], [9.102, 10.183, 6.37], [2.8, 1.732, 5.035], [9.939, 0.973, 8.599], [0.562, 8.289, 23.291], [2.255, 10.675, 20.03], [3.938, 0.272, 18.142], [7.562, 3.042, 23.294], [4.116, 7.947, 18.017], [2.315, 4.335, 23.665], [4.062, 1.566, 21.904], [5.8, 10.731, 19.923], [11.06, 9.541, 21.708], [4.062, 3.04, 23.292], [4.066, 9.346, 19.598], [0.602, 4.014, 19.618], [7.535, 5.559, 18.396], [5.885, 6.802, 18.475], [9.312, 1.896, 23.718], [4.062, 6.817, 21.906], [7.563, 6.816, 21.905], [9.31, 9.585, 23.666], [9.312, 5.704, 22.193], [9.425, 5.426, 20.059], [0.563, 6.819, 21.902], [2.311, 1.894, 23.716], [9.287, 6.754, 18.468], [2.632, 9.409, 15.417], [9.341, 2.831, 20.042], [9.37, 1.486, 18.504], [4.062, 8.29, 23.293], [5.812, 1.894, 23.717], [4.211, 5.375, 18.11], [2.627, 7.166, 13.628], [11.062, 1.568, 21.905], [8.163, 10.387, 10.094], [11.031, 2.645, 18.073], [5.813, 7.144, 23.718], [2.182, 1.403, 18.268], [7.561, 9.54, 21.709], [11.061, 4.291, 21.711], [1.962, 1.334, 16.154], [7.541, 9.43, 19.568], [7.647, 4.023, 19.592], [7.563, 8.289, 23.292], [10.834, 5.186, 17.917], [8.466, 3.222, 17.737], [5.808, 4.335, 23.666], [9.309, 4.336, 23.668], [5.912, 2.922, 19.261], [7.562, 1.567, 21.906], [5.74, 5.396, 20.111], [9.314, 7.144, 23.718], [5.812, 0.454, 22.193], [8.985, 6.006, 16.339], [1.206, 0.841, 13.587], [4.062, 4.29, 21.708], [4.122, 4.016, 19.597], [5.651, 1.322, 17.896], [2.311, 0.454, 22.19], [2.278, 5.428, 19.894], [5.812, 5.704, 22.193], [5.811, 9.584, 23.666], [9.311, 0.455, 22.193], [7.562, 4.289, 21.71], [10.152, 3.144, 15.295], [0.584, 9.233, 19.603], [2.31, 9.585, 23.664], [2.406, 2.874, 19.744], [7.899, 2.205, 13.335], [4.062, 9.539, 21.708], [0.562, 3.04, 23.294], [2.381, 6.762, 18.248], [2.311, 5.705, 22.193], [2.311, 7.144, 23.718], [9.318, 8.198, 19.898], [6.189, 2.687, 16.316], [6.162, 6.623, 16.381], [9.24, 10.686, 20.069], [3.49, 3.526, 14.705], [0.383, 1.498, 15.144], [4.785, 4.132, 16.214], [9.448, 0.189, 15.276], [2.718, 6.527, 16.185], [3.9, 2.825, 17.633], [9.714, 4.183, 16.694], [5.456, 1.514, 12.929], [3.869, 7.825, 15.126], [6.165, 4.015, 12.515], [10.964, 0.146, 18.151], [2.354, 8.158, 19.779], [0.574, 7.772, 18.054], [3.49, 0.655, 14.742], [2.788, 5.119, 13.412], [4.372, 9.683, 13.294], [7.558, 0.495, 18.006], [5.833, 8.224, 19.906], [9.888, 8.42, 14.382], [7.447, 0.872, 14.806]]}, "run_times": ["melt and quench of 2 cells with the learned potential PET-MAD, 64 runs (167 atoms): 2,151 to 11,276 s each on 4 vCPUs (AMD EPYC, Intel Xeon).", "r²SCAN relaxation, 127 runs (167 atoms): 520 to 3,984 s each on 16 vCPUs (AMD EPYC, Intel Xeon).", "HSE06 single point, 4 runs (167 atoms): 663 to 1,108 s each on 16 vCPUs (AMD EPYC, Intel Xeon)."]}